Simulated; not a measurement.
{"formula": "InSn2GeTe4", "space_group": "P2/m", "property": "orbital make-up of the electronic states", "method": {"name": "r²SCAN+rVV10, with Löwdin's projections of the states", "program": "our DFT code", "known_error": "In our tests on 61 crystals, our DFT code and VASP agreed within 0.05 eV on a centre and 1 point on a share nine times in ten, but another choice of orbitals often changes a share by 10 to 60% of itself, and typically moves a centre by 0.1 eV, or by 0.3 for an early metal's d and 0.7 for a metal's p."}, "notes": ["Our DFT code projects the states on free atoms' orbitals, made orthogonal by Löwdin's method, and our own script averages over energy, so counts and shares are approximate.", "A shell's centre is the mean energy of the middle 80% of its filled states, over all its element's atoms, and its marks are the means around their 10% and 90% points. Its count includes its share of the bonds, so a formally empty shell has one too.", "Energies are from the Fermi level, and states are counted down to −17 eV. A shell may have gaps between its marks, so its centre is a mean and needn't be a level. Weight in a distant band can pull a mark far out, and the centre too.", "Densities of states are of both spins, and are converged to about 5%, except beside narrow peaks and in dips. Those at the Fermi level are averaged over about 0.1 eV, so beside a steep edge they take in its tail.", "The rest of the states lies in shells that aren't named, such as most elements' outer s, or in no orbital, as between the atoms.", "These states are calculated without spin–orbit coupling, which would split In 5p, Sn 5p and Te 5p."], "structure": {"cell": {"a": 7.591, "b": 4.363, "c": 7.594, "beta": 109.3}, "sites": [["In", "1a", 0, 0, 0], ["Sn", "1e", 0.5, 0.5, 0], ["Sn", "1g", 0.5, 0, 0.5], ["Ge", "1f", 0, 0.5, 0.5], ["Te", "2m", 0.2385, 0, 0.74], ["Te", "2n", 0.2428, 0.5, 0.2533]], "relaxed_in": "r²SCAN+rVV10", "starting_structure": "a calculated one from the Alexandria database"}, "values": {"filled_shells": {"In 5s": {"electrons_per_atom": 1.5, "centre_eV": -4.66, "lower_mark_eV": -8.9, "upper_mark_eV": -0.3}, "In 5p": {"electrons_per_atom": 1.6, "centre_eV": null, "lower_mark_eV": null, "upper_mark_eV": -1.4}, "Sn 5s": {"electrons_per_atom": 1.8, "centre_eV": -6.45, "lower_mark_eV": -9.6, "upper_mark_eV": -1.2}, "Sn 5p": {"electrons_per_atom": 2.0, "centre_eV": null, "lower_mark_eV": null, "upper_mark_eV": -1.2}, "Ge 4s": {"electrons_per_atom": 1.9, "centre_eV": -7.67, "lower_mark_eV": -10.8, "upper_mark_eV": -1.8}, "Ge 4p": {"electrons_per_atom": 2.1, "centre_eV": null, "lower_mark_eV": null, "upper_mark_eV": -1.3}, "Te 5s": {"electrons_per_atom": 1.7, "centre_eV": -11.6, "lower_mark_eV": -12.6, "upper_mark_eV": -7.4}, "Te 5p": {"electrons_per_atom": 4.2, "centre_eV": -3.18, "lower_mark_eV": -6.6, "upper_mark_eV": -1.1}}, "states_at_the_fermi_level_per_eV_per_atom": 0.37, "mean_states_per_eV_per_atom_in_ranges_from_the_fermi_level": {"−1.5 to 0 eV": 0.37, "−0.3 to 0 eV": 0.32, "0 to 0.3 eV": 0.35, "0 to 1.5 eV": 0.36}, "shares_at_the_fermi_level_percent": {"Te 5p": 36, "In 5s": 22, "Sn 5p": 19, "Ge 4p": 8, "Sn 5s": 5, "Te 5s": 3, "In 5p": 3, "Ge 4s": 1, "the rest": 3}, "states_at_the_fermi_level_per_eV_per_atom_of_its_element": {"In 5s": 0.63, "In 5p": 0.087, "Sn 5s": 0.071, "Sn 5p": 0.28, "Ge 4s": 0.029, "Ge 4p": 0.24, "Te 5s": 0.023, "Te 5p": 0.26}}, "ground_state": {"method": "r²SCAN+rVV10", "program": "our DFT code", "energy_above_hull_meV_per_atom": 60, "magnetic_order": "none"}, "notes_on_the_results": {"notes": ["Part of In 5p lies far down, among the s bands, which pull its lower mark down to −12.1 eV, and can pull its centre too, which comes out at −5.18 eV, so neither is given as a value.", "Part of Sn 5p lies far down, among the s bands, which pull its lower mark down to −10.9 eV, and can pull its centre too, which comes out at −4.01 eV, so neither is given as a value.", "Part of Ge 4p lies far down, among the s bands, which pull its lower mark down to −10.1 eV, and can pull its centre too, which comes out at −3.88 eV, so neither is given as a value.", "Within 1.5 eV of the Fermi level the density of states, per eV and atom and averaged over about 0.1 eV, is highest (0.63) at +1.30 eV. Within 1.5 eV of the Fermi level it is lowest (0.057) at +0.50 eV."]}, "run_times": {"this_property": ["Our DFT code, r²SCAN+rVV10 single point with density of states (8 atoms, 200 k-points, 1,215-point k-mesh for the density of states): 36 s on 16 vCPUs (AMD EPYC)."]}}